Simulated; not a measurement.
{"formula": "ScCu6Zn6", "space_group": "Immm", "property": "optical response and colour of a metal", "method": {"name": "r²SCAN", "program": "dft", "known_error": "In our tests on 21 metals, its reflectance near 633 nm missed the measured one by 4 percentage points in the median, but by 19 to 28 in copper, TiN and AuAl₂, and in an earlier test by 38 in VN."}, "notes": ["The spectrum is that of independent particles, without local fields or spin–orbit coupling. The free electrons' damping isn't calculated, but taken as 0.1 eV. The transitions between bands are smeared by 0.1 eV, and their lifetimes, which would smooth peaks and dips, are left out.", "A reflectance is a flat surface's at normal incidence, and the colour is that of its mirror reflection in daylight. They and ε are means over polarisations. The film is free-standing and has that mean ε, and the sunlight is AM1.5G. The sphere is far smaller than the wavelength, and a value for a range is a mean over photon energy.", "r²SCAN puts the filled d bands of Cu too high, so any transitions from them begin too low, in a true metal by some tenths of an eV.", "The lowest plasmon is taken as the first energy at which ε₁ rises through zero with an ε₂ under 2, or under 5 if that zero is sharp. The strongest peak of energy loss can lie far higher. Over 8 eV ε₁ often grazes zero, so the plasmon can be many eV wide, and another zero could have counted. Its energy hasn't been tested against measurement."], "structure": {"cell": {"a": 4.86, "b": 8.422, "c": 8.568}, "sites": [["Sc", "2a", 0, 0, 0], ["Cu", "4h", 0, 0.2763, 0.5], ["Cu", "8k", 0.25, 0.25, 0.25], ["Zn", "4g", 0, 0.3436, 0], ["Zn", "4i", 0, 0, 0.3483], ["Zn", "4j", 0.5, 0, 0.1986]], "relaxed_in": "r²SCAN", "starting_structure": "a calculated one from the Alexandria database"}, "values": {"unscreened_plasma_energy_of_free_electrons_eV": 4.88, "least_unscreened_plasma_energy_over_polarisations_eV": 4.59, "polarisation_of_plasmon_and_onset": "none, as they are those of the mean ε", "lowest_plasmon_eV": 12.94, "interband_onset_eV": null, "reflectance_percent": {"450 nm": 54, "550 nm": 68, "633 nm": 75, "650 nm": 76}, "permittivity_at_633_nm": {"ε1": -16, "ε2": 13}, "interband_ε2": {"0.5 eV": 167, "0.75 eV": 85, "1 eV": 51, "1.25 eV": 27, "1.5 eV": 19, "2 eV": 12, "3 eV": 10, "5 eV": 5.7}, "plasmonic_quality_−ε1/ε2_at_633_nm": 1.2, "colour_CIELAB": {"L*": 86, "a*": 2, "b*": 13, "C*": 13}, "sunlight_absorbed_by_an_opaque_piece_percent": 25, "daylight_through_a_10_nm_film_percent": 33, "width_of_hyperbolic_range_eV": 0.0, "absorption_of_a_small_sphere_in_water_um2_per_um3": {"400 to 700 nm": 21, "700 to 1350 nm": 2.5}, "mean_interband_ε2_from_800_to_2500_nm": 61}, "ground_state": {"method": "r²SCAN", "program": "dft", "energy_above_hull_meV_per_atom": 12, "magnetic_order": "none"}, "notes_on_the_results": {"notes": ["The free electrons' plasma energy is 4.88 eV (5.0 along a, 5.1 along b and 4.6 along c). With the transitions between bands, the lowest plasmon lies at 12.94 eV, where the mean ε₁ rises through zero and ε₂, with the free electrons' part, is 1.1.", "The mean ε₂ of the transitions between bands is already over 1 at 0.3 eV, the lowest energy that is looked at, so no onset is given. A clear window, in which it stays under 1 just above the plasmon, is looked for only where the plasmon lies under 5 eV.", "At 633 nm, by axis, ε is −17 + 15i along a, −18 + 9.6i along b and −13 + 13i along c. Depending on the polarisation, it reflects 75% along a, 81% along b and 71% along c, a contrast of 10 points.", "The absorption of a small sphere of it in water has no strong, clear peak between 0.5 and 5 eV, but rises to 94 μm² per μm³ by 5 eV. The sphere's plasmon needs ε₁ near −3.5 and a small ε₂."]}, "run_times": {"this_property": ["r²SCAN single point with independent-particle optics (13 atoms, 375 k-points, 161 bands, k·p interpolation between the k-points): 3.0 min on 4 vCPUs (AMD EPYC)."]}}